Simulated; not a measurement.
{"formula": "SnS", "space_group": "Pnma", "property": "the electronic and static permittivities, Born charges and optical vibrations at Γ", "method": {"name": "the dielectric response, starting from the crystal as relaxed in r²SCAN", "program": "our DFT code", "run_in": "r²SCAN", "as_run": ["Our DFT code calculated the response to a field and the vibrations at Γ by perturbation theory in r²SCAN, for the relaxed crystal."], "by_quantity": ["birefringence: r²SCAN, of the electrons alone, at long wavelengths; in size", "refractive index: r²SCAN, of the electrons alone, at long wavelengths"], "in_general": "Perturbation theory gives the electronic permittivity and, except in most magnets, the Born charges. Where it can't take the ground state's functional, another stands in. Harmonic vibrations give the ions' part. Against measurements, r²SCAN's electronic permittivity was typically 5% off (HSE06's 2%), at worst 31% high or 66% low, and the top frequency 3%. Across 120 crystals, r²SCAN's static permittivity was typically 4% off below 20, and 21% above. Our DFT code gives the electrons' response and force constants. A repeat uses VASP. Our own scripts take slopes where runs give only forces or Berry phases, impose symmetry and sum rules, find the modes, and apply Gonze and Lee's formulas.", "caveats": ["In our tests r²SCAN's ε∞ was 7% above measurement in GaAs, but 29% in Cu₂O, whose band edge has d states."]}, "notes": ["Our DFT code calculated the response to a field and the vibrations at Γ by perturbation theory in r²SCAN, for the relaxed crystal."], "caution": "Some of these results are doubtful; see the notes after them.", "values": {"electronic_permittivity": 11.11, "static_permittivity": 23.1, "refractive_index": 3.333, "birefringence": 0.211, "lowest_optical_vibration_at_Γ_in_cm⁻¹": 39, "highest_vibration_at_Γ_without_the_longitudinal_shift_in_cm⁻¹": 294, "highest_vibration_at_Γ_with_the_longitudinal_shift_in_cm⁻¹": 294}, "structure": {"cell": {"a": 11.335, "b": 3.954, "c": 4.557}, "sites": [["Sn", "4c", 0.1207, 0.25, 0.1363], ["S", "4c", 0.3481, 0.25, 0.0126]], "relaxed_in": "r²SCAN", "starting_structure": "a measured one from the Crystallography Open Database"}, "notes_on_the_results": {"notes": ["Electronic permittivity ε∞, with the ions held: 11.31 along a, 11.71 along b and 10.31 along c, with a mean of 11.11. Well below the gap and above the vibrations, the mean gives a refractive index of 3.333, and the birefringence is 0.211. Light that passes straight through the layers has indices of 3.211 and 3.423, which differ by 0.211. In r²SCAN, whose gaps are usually too narrow, the least direct gap is only 1.49 eV, so the index and the figures that follow from it may be too large. In our tests r²SCAN's ε∞ was 7% above measurement in GaAs, but 29% in Cu₂O, whose band edge has d states.", "Born charges in e, as means over directions: Sn +3.24 (principal values +2.76, +3.48 and +3.49), S −3.24 (principal values −3.95, −3.48 and −2.30).", "Static permittivity, with the ions free and the cell held: 22.4 along a, 26.8 along b and 20.0 along c, with a mean of 23.1. For a field straight across the layers it is 22.4. Of the 12.0 that the ions add to the mean, 5.04 comes from the vibration at 175 cm⁻¹ (kinetic energy 79% S and 21% Sn), 3.09 from that at 200 cm⁻¹ (80% S and 20% Sn) and 1.37 from that at 230 cm⁻¹ (90% S). The lowest vibration that adds 0.1 or more is at 78 cm⁻¹ (88% Sn and 12% S), and adds 0.14. The polar vibrations' mean frequency, weighted by what each adds and taken over inverse squares, is 165 cm⁻¹.", "Optical vibrations at Γ, without the longitudinal shift, run from 39 to 294 cm⁻¹, and number 21. The lowest one's kinetic energy is 83% Sn and 17% S, and the highest one's 82% S and 18% Sn. With the field that a long polar wave brings, the polar vibrations reach 290 cm⁻¹ at most, so the highest frequency is still the 294 of one that isn't polar."], "on_the_method": {"caveats": ["In r²SCAN, whose gaps are usually too narrow, the least direct gap is only 1.49 eV, so the index and the figures that follow from it may be too large."]}}, "run_times": {"this_calculation": ["Our DFT code, r²SCAN DFPT Γ-point phonons, permittivity and Born charges with their ground state (8 atoms, 100 k-points, 1,008-point k-mesh for the field's response in a reduced basis): 3.4 min on 16 vCPUs (AMD EPYC)."]}}